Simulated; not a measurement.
{"step": "SiClI2* → SiClI* + I*", "face": "tetragonal MoSi₂(112)", "about": "Part of a network of reactions for the thermal atomic layer deposition of MoSi2 on itself. The slab was cut from the crystal at rev-vdW-DF2's lattice (a = 3.215, c = 7.867 Å), and is 8.3 Å thick, with its lowest 57% of atoms held and Si outermost. In rev-vdW-DF2 it had the lowest surface energy of 19 endings of 9 low-index faces that aren't polar, each in its smallest cell, at chemical potentials midway between those of the film's equilibria with its two neighbouring solids. In rev-vdW-DF2's tests of this slab with Cl, CO and an adatom, a finer k-mesh than the energies' moved an energy of adsorption by up to 0.02 eV (1.8%), a wider cell (where the site was the same) by 0.03 eV (2.3%), and more held layers by 0.09 eV (7.4%), where the percentages are of those energies' mean size. Its outer atoms shift off their symmetric places, in patterns that lie within 0.02 eV a cell of one another. The film is taken to be this form of the crystal, though it may grow in another, or be amorphous.", "method": "Plane-wave PAW DFT in our DFT code. rev-vdW-DF2 made the structures and vibrations, from starts that learned potentials proposed, and r²SCAN+rVV10, optB88-vdW and RPBE are single points on those structures. optB88-vdW is close kin to rev-vdW-DF2, so their agreement shows little, and RPBE has no dispersion, so it binds large fragments too weakly. A star marks what is adsorbed. Each fragment is alone in its cell on a clean face, where a film that grows is crowded and rough. Energies are electronic, with no zero-point energy unless they say so. The slab is Mo24Si60, with its lowest 48 atoms held, in a cell of 1.24 nm² by 25 Å, with a dipole correction. Its k-mesh is 2×2 shifted for structures and 3×3 for energies, which are extrapolated from a Gaussian smearing of 0.2 eV. Each energy had a search for lower electronic states. rev-vdW-DF2's also tested for a magnet, and the other methods have spin only where it found one. Wavenumbers are with the slab held still, so by the reduced mass the stretch of a bond to one of its atoms is too low, by up to about half where that atom is much the lighter. Reactants and products are each at their lowest found, and apart, from runs that aren't among those timed here. Atoms count as bonded within 1.22 times the sum of their covalent radii plus 0.1 Å, and hollows of different stacking aren't told apart.", "search": "The learned potential PET-MAD began 18 scans and 40 guesses with the bonds half made, and refined the lowest, which it also tried at 24 other places. Another learned potential climbed from 32 copies of the lowest tops. DFT tried 3 of the lowest paths, and a lower one may exist. Moves between sites and conformers are taken to be faster than the step. One calculator jumped between all these structures, which is the likely cause of any warning on its trajectory's energy.", "known_errors": ["Against 15 barriers of small molecules on Ru, Rh, Ir and NiAl, derived from measurements (three are those of functionals that match molecular beams, one of them RPBE), the mean absolute error was 0.41 eV (46% of the mean size) in rev-vdW-DF2, 0.50 (55%) in r²SCAN+rVV10, 0.35 (39%) in optB88-vdW and 0.16 (18%) in RPBE. On average rev-vdW-DF2 put the 7 from the gas 0.56 eV (77%) too low, the 5 splittings on the surface 0.29 eV (31%) too low and the 3 recombinations 0.28 eV (22%) too high. In rev-vdW-DF2, 29 differences between them of over 0.2 eV (0.87 on average) were 58% off, and 86% had the right sign. So rev-vdW-DF2 missed our pass mark (0.2 eV and 25%, with differences under 50% off and 85% right in sign). RPBE met it. Trends between faces are barely tested. No measured case had a halogen, a precursor or a large ligand, or was on Mo or a silicide.", "A random 162 steps were searched again on PET-MAD alone, about three times as hard and from another seed. In rev-vdW-DF2 its top was over 0.1 eV lower (about 14% of a typical barrier) in 24, and that much higher in 11. Only 10 of the lower ones were converged saddles that lead to the products, and those were at most 0.5 eV lower.", "As a test of the program alone, VASP made r²SCAN+rVV10 single points on the same structures for 1099 steps of smaller fragments without spin. Its barriers differed from our DFT code's by a mean 0.004 eV (0.6% of their mean size), and by at most 0.03."], "outcome": "The top is a saddle that was converged on DFT's forces, with a negative curvature along its mode. DFT relaxations from its two sides gave the structures before and after it. Those could stop at 0.05 eV/Å, so either may be a shelf and no true minimum.", "top_above_the_reactants_eV": {"rev-vdW-DF2": 0.03, "r²SCAN+rVV10": 0.04, "optB88-vdW": 0.02, "RPBE": 0.04, "range": "0.02 eV, of values near zero (0.02 eV without RPBE)"}, "reaction_energy_eV": {"rev-vdW-DF2": -0.41, "r²SCAN+rVV10": -0.53, "optB88-vdW": -0.48, "RPBE": -0.59, "range": "0.18 eV, 36% of their mean size (0.12 eV without RPBE)", "signs": "agree"}, "rates": {"about": "By transition-state theory, at kT/h over the highest in free energy of the top and the two sides, with no tunnelling, diffusion or count of equivalent paths. Where two fragments meet, a constant is per site, and is to be multiplied by both coverages. The adsorbate's atoms vibrate harmonically on a rigid slab, with imaginary modes and those under 50 cm⁻¹ raised to that, which understates the entropy of what is loosely bound.", "°C": [200, 300, 400], "forward": {"rev-vdW-DF2_zero_point_change_to_the_top_eV": 0.0, "rev-vdW-DF2_prefactor_over_the_top_at_300_°C_per_s": "1.6e+12", "log10_rate_constant_per_s": {"rev-vdW-DF2": [11.9, 11.9, 12.0], "r²SCAN+rVV10": [11.8, 11.8, 11.9], "optB88-vdW": [12.0, 12.0, 12.1], "RPBE": [11.8, 11.9, 11.9], "range": [0.2, 0.2, 0.2], "range_without_RPBE": [0.2, 0.2, 0.2]}}, "backward": {"rev-vdW-DF2_zero_point_change_to_the_top_eV": -0.01, "rev-vdW-DF2_prefactor_over_the_top_at_300_°C_per_s": "1.5e+12", "log10_rate_constant_per_s": {"rev-vdW-DF2": [7.5, 8.4, 8.9], "r²SCAN+rVV10": [6.2, 7.3, 8.0], "optB88-vdW": [6.9, 7.9, 8.5], "RPBE": [5.6, 6.7, 7.6], "range": [1.9, 1.7, 1.3], "range_without_RPBE": [1.3, 1.1, 0.9]}}}, "in_rev-vdW-DF2": {"apart": {"SiClI2*": "Si to 1 Mo and 2 Si; I to 1 Si (×2)", "SiClI*": "Si to 1 Mo and 1 Si", "I*": "I to 1 Si"}, "along_the_path": {"before": {"eV_against_the_top_on_the_structures_mesh": -0.02, "parting_Si2–I3_Å": 2.67, "bonded": "Si to 1 Mo and 2 Si; I to 1 Si (×2)"}, "top": {"eV_against_the_top_on_the_structures_mesh": 0.0, "parting_Si2–I3_Å": 2.75, "bonded": "Si to 1 Mo and 1 Si; I to 1 Si"}, "after": {"eV_against_the_top_on_the_structures_mesh": -0.31, "parting_Si2–I3_Å": 3.69, "bonded": "Si to 1 Mo and 1 Si; I to 1 Si"}}, "at_the_top": {"bonds_to_the_slab_Å": {"Si2–Mo(s)": [2.5], "Si2–Si(s)": [2.68], "I3–Si(s)": [2.7]}, "own_bonds_Å": {"Cl1–Si2": 2.1, "Si2–I3": 2.75, "Si2–I4": 2.58}, "bader_charge_e": -0.36, "bader_charges_e": {"Cl1": -0.74, "Si2": 1.09, "I3": -0.34, "I4": -0.37}, "work_function_eV": {"clean": 4.58, "with_it": 4.66}, "d_band_centre_of_the_bonded_atoms_when_clean_eV": -0.28, "largest_move_of_a_slab_atom_Å": 0.29, "wavenumbers_cm-1": "6i 27 41 60 67 95 109 120 155 232 304 471", "structure_Å": "Cl1 0.00 0.00 2.45; Si2 1.63 -0.87 1.45; I3 3.62 0.56 2.70; I4 1.85 -3.06 2.78; Mo(s) 1.91 -0.87 -1.03; Si(s) 0.52 -2.78 -0.05; Si(s) 3.97 0.52 0.02"}}, "run_times": ["a search for a fragment's poses with the learned potential PET-MAD (88 atoms): 507 s on 16 vCPUs (AMD EPYC).", "a search for a step's saddles with the learned potential PET-MAD (88 atoms): 1,353 s on 16 vCPUs (AMD EPYC).", "rev-vdW-DF2 search for a saddle and its ends in our DFT code, with the learned potential PET-MAD choosing the steps, 2 runs (88 atoms): 345 to 380 s each on 16 vCPUs (AMD EPYC).", "rev-vdW-DF2 relaxation of a slab in our DFT code (84 atoms): 23 s on 16 vCPUs (AMD EPYC).", "rev-vdW-DF2 single point on a slab in our DFT code, with a search for lower electronic states, 3 runs (84 to 88 atoms): 16 to 302 s each on 16 vCPUs (AMD EPYC).", "r²SCAN+rVV10 single point on a slab in our DFT code, with a search for lower electronic states, 2 runs (84 to 88 atoms): 92 to 129 s each on 16 vCPUs (AMD EPYC).", "optB88-vdW single point on a slab in our DFT code, with a search for lower electronic states, 2 runs (84 to 88 atoms): 29 to 49 s each on 16 vCPUs (AMD EPYC).", "RPBE single point on a slab in our DFT code, with a search for lower electronic states, 2 runs (84 to 88 atoms): 33 to 41 s each on 16 vCPUs (AMD EPYC).", "searches for saddles and their ends with a learned potential, and not DFT (88 atoms): 23 s on one shared H100.", "rev-vdW-DF2 force constants of an adsorbate by finite differences in our DFT code (88 atoms): 315 s on 16 vCPUs (AMD EPYC)."]}